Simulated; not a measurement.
{"formula": "Y2ZnGa2", "space_group": "P4/mbm", "property": "orbital make-up of the electronic states", "method": {"name": "r²SCAN, with Löwdin's projections of the states", "program": "our DFT code", "known_error": "In our tests on 61 crystals, our DFT code and VASP agreed within 0.05 eV on a centre and 1 point on a share nine times in ten, but another choice of orbitals often changes a share by 10 to 60% of itself, and typically moves a centre by 0.1 eV, or by 0.3 for an early metal's d and 0.7 for a metal's p."}, "notes": ["Our DFT code projects the states on free atoms' orbitals, made orthogonal by Löwdin's method, and our own script averages over energy, so counts and shares are approximate.", "A shell's centre is the mean energy of the middle 80% of its filled states, over all its element's atoms, and its marks are the means around their 10% and 90% points. Its count includes its share of the bonds, so a formally empty shell has one too.", "In our tests against measurement (in arXiv:1505.05245 and arXiv:2007.11150), r²SCAN put the d states of Zn and Cd 1.6 to 3.2 eV too high.", "Energies are from the Fermi level, and states are counted down to −17 eV. A shell may have gaps between its marks, so its centre is a mean and needn't be a level. Weight in a distant band can pull a mark far out, and the centre too.", "Densities of states are of both spins, and are converged to about 5%, except beside narrow peaks and in dips. Those at the Fermi level are averaged over about 0.1 eV, so beside a steep edge they take in its tail.", "The rest of the states lies in shells that aren't named, such as most elements' outer s, or in no orbital, as between the atoms. Most metals' empty p shells aren't projected on, so their neighbours' counts and shares take in part of that weight.", "The d shell of Y is wide enough to take in part of the neighbours' states, so its weight in the filled states and at the Fermi level can be too high."], "structure": {"cell": {"a": 6.918, "c": 4.495}, "sites": [["Y", "4g", 0.1715, 0.6715, 0], ["Zn", "2b", 0, 0, 0.5], ["Ga", "4h", 0.367, 0.867, 0.5]], "relaxed_in": "r²SCAN", "starting_structure": "a calculated one from the Alexandria database"}, "values": {"filled_shells": {"Y 4d": {"electrons_per_atom": 2.2, "centre_eV": -1.72, "lower_mark_eV": -6.0, "upper_mark_eV": -0.3}, "Zn 3d": {"electrons_per_atom": 9.9, "centre_eV": -7.13, "lower_mark_eV": -7.4, "upper_mark_eV": -6.9}, "Ga 4s": {"electrons_per_atom": 1.2, "centre_eV": -6.37, "lower_mark_eV": -8.3, "upper_mark_eV": -2.8}, "Ga 4p": {"electrons_per_atom": 2.5, "centre_eV": -2.17, "lower_mark_eV": -5.9, "upper_mark_eV": -0.6}}, "states_at_the_fermi_level_per_eV_per_atom": 0.42, "mean_states_per_eV_per_atom_in_ranges_from_the_fermi_level": {"−1.5 to 0 eV": 0.72, "−0.3 to 0 eV": 0.4, "0 to 0.3 eV": 0.46, "0 to 1.5 eV": 0.39}, "shares_at_the_fermi_level_percent": {"Y 4d": 57, "Ga 4p": 31, "Ga 4s": 3, "Zn 3d": 1, "the rest": 9}, "states_at_the_fermi_level_per_eV_per_atom_of_its_element": {"Y 4d": 0.6, "Zn 3d": 0.014, "Ga 4s": 0.027, "Ga 4p": 0.33}}, "ground_state": {"method": "r²SCAN", "program": "our DFT code", "energy_above_hull_meV_per_atom": 89, "magnetic_order": "none"}, "notes_on_the_results": {"notes": ["Within 1.5 eV of the Fermi level the density of states, per eV and atom and averaged over about 0.1 eV, is highest (1.01) at −0.80 eV. It stays above half of that from −1.63 to −0.28 eV, which reaches beyond those 1.5 eV. Within 1.5 eV of the Fermi level it is lowest (0.26) at +0.75 eV.", "The remaining notes are on the crystal's structure and ground state.", "Another structure of this formula, one from Alexandria in space group C2/m, lies 66 meV per atom below the crystal."]}, "run_times": {"this_property": ["Our DFT code, r²SCAN single point with density of states (10 atoms, 200 k-points, 1,500-point k-mesh for the density of states): 14 s on 16 vCPUs (AMD EPYC)."]}}